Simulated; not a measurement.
{"formula": "Fe2IrPt8", "space_group": "C2/m", "property": "plasma frequency and Fermi velocity", "method": {"name": "r²SCAN", "program": "The DFT code and BoltzTraP2 26.3.1", "known_error": "In our tests on 28 metals, its plasma frequencies missed the measured ones by 13% in the median and were mostly too high, most of all in the magnets Fe and FeSn, at 1.7 and 2.6 times the measured."}, "notes": ["BoltzTraP2 interpolated the bands from 7352 irreducible k-points. The sums over the Fermi surface are at 300 K, without spin–orbit coupling. The plasma frequency is Drude's, unscreened. All electrons are taken to have one mean free path λ, which isn't calculated. Correlations that make electrons heavier are left out.", "These are the figures of the magnetic order that is given, and can change much with that order.", "The remaining notes are on the crystal's structure and ground state.", "r²SCAN puts the magnetic metals Cr, Fe and Co too low in energy beside many of their compounds, so one that has been made can seem unstable, most of all where that element is among its competing phases.", "r²SCAN can give a metal moments that are too large, or that the real one lacks, and can choose the wrong order."], "structure": {"cell": {"a": 14.014, "b": 3.903, "c": 6.189, "beta": 106.46}, "sites": [["Fe", "4i", 0.2759, 0, 0.3544], ["Ir", "2a", 0, 0, 0], ["Pt", "4i", 0.0977, 0, 0.4548], ["Pt", "4i", 0.1812, 0, 0.9142], ["Pt", "4i", 0.3559, 0, 0.7974], ["Pt", "4i", 0.4529, 0, 0.2693]], "relaxed_in": "r²SCAN", "starting_structure": "a calculated one from the Alexandria database"}, "values": {"plasma_frequency_eV": 3.59, "rms_fermi_velocity_1e5_m_per_s": 2.83, "resistivity_times_mean_free_path_1e-16_ohm_m2": 12.5, "lowest_plasma_frequency_eV": 2.89, "highest_plasma_frequency_eV": 3.97, "resistivity_times_mean_free_path_along_best_axis_1e-16_ohm_m2": 9.94, "resistivity_times_mean_free_path_along_worst_axis_1e-16_ohm_m2": 18.8, "spin_polarisation_of_current_percent": 11}, "ground_state": {"method": "r²SCAN", "program": "dft", "energy_above_hull_meV_per_atom": 78, "magnetic_order": "ferromagnetic"}, "notes_on_the_results": {"notes": ["The plasma frequency is 3.97 eV along b, 3.80 at 4° from the normal to the ab plane and 2.89 at 4° from a, with a root mean square of 3.59.", "The resistivity times λ is 9.94 × 10⁻¹⁶ Ω m² along b, 11.7 at 5° from the normal to the ab plane and 18.8 at 5° from a, with a harmonic mean of 12.5.", "The mean plasma frequency is 2.67 eV for the majority spin and 2.40 eV for the minority spin, which add in squares. In these sums the two spins have 0.45 and 0.45 states per eV and atom, with root-mean-square velocities of 2.98 and 2.68 × 10⁵ m/s. With one relaxation time, the current's spin polarisation is 11%, in favour of the majority spin."]}, "run_times": {"this_property": ["r²SCAN single point with band energies, 38 runs (11 atoms, 588 k-points, spin-polarised): from 29 s (bands at 192 k-points) to 1.9 min (bands at 128 k-points) on 16 vCPUs, summing to 34 min.", "BoltzTraP2, band interpolation and Boltzmann transport, 4 runs (11 atoms): from 7 s (17 bands, 128 irreducible k-points) to 62 s (18 bands, 2,740 irreducible k-points) on 4 vCPUs (AMD EPYC), summing to 95 s.", "BoltzTraP2, band interpolation and Boltzmann transport (11 atoms, 18 bands, 7,352 irreducible k-points): 4.0 min on 32 vCPUs (AMD EPYC).", "Together these used 11 vCPU-hours."]}}